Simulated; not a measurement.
{"formula": "CuTh2(PO4)3", "space_group": "C2/c", "property": "elastic stiffness", "method": {"name": "r²SCAN, from the stresses under strains of about 1% with the atoms relaxed, at 0 K", "program": "dft", "known_error": "In our tests of r²SCAN on semiconductors and insulators without moments, the bulk modulus was typically 6% from the measured one (167 crystals), and the shear modulus 4%, mostly too high (57)."}, "notes": ["The constants are the independent ones, in Voigt's notation, with x along a and y in the plane of a and b.", "The first three moduli are a polycrystal's, as Hill's means of Reuss's and Voigt's bounds, and they give the sound speeds and the Debye temperature. The hydrostatic bulk modulus is a single crystal's, in the limit of zero pressure. The minimum conductivity is Cahill's estimate of what vibrations alone would carry in the same solid fully disordered, at high temperature, and isn't the crystal's.", "An elastically stable crystal can still have unstable vibrations.", "The values leave out spin–orbit coupling.", "The remaining notes are on the crystal's structure and ground state.", "r²SCAN puts Cu's and Ag's filled d levels too high, so such a compound's gap is typically 0.8 to 1.5 eV too narrow, and can close."], "structure": {"cell": {"a": 22.249, "b": 6.758, "c": 7.059, "beta": 109.77}, "sites": [["Cu", "4a", 0, 0, 0], ["Th", "8f", 0.1398, 0.3535, 0.1239], ["P", "4e", 0, 0.3571, 0.25], ["P", "8f", 0.1813, 0.182, 0.6685], ["O", "8f", 0.0351, 0.2219, 0.1424], ["O", "8f", 0.0523, 0.4837, 0.3923], ["O", "8f", 0.1451, 0.0128, 0.1123], ["O", "8f", 0.1522, 0.3144, 0.7971], ["O", "8f", 0.1718, 0.3123, 0.4807], ["O", "8f", 0.2484, 0.3544, 0.2168]], "relaxed_in": "r²SCAN", "starting_structure": "a measured one from the Crystallography Open Database"}, "values": {"bulk_modulus_GPa": 115, "shear_modulus_GPa": 39.6, "young_modulus_GPa": 107, "poisson_ratio": 0.35, "elastically_stable": true, "elastic_constants_GPa": {"C11": 171, "C12": 81.3, "C13": 57.6, "C22": 237, "C23": 99.6, "C33": 175, "C44": 40.3, "C55": 26.9, "C66": 35.0, "C15": 17.7, "C25": -3.0, "C35": -15.1, "C46": -6.4}, "density_g_per_cm3": 5.4, "hydrostatic_bulk_modulus_GPa": 111, "bulk_modulus_bounds_GPa": [111, 118], "shear_modulus_bounds_GPa": [35.8, 43.4], "universal_anisotropy_index": 1.1, "bulk_over_shear_modulus": 2.89, "young_moduli_along_x_y_z_GPa": [121, 165, 118], "linear_compressibilities_along_x_y_z_per_TPa": [4.08, 1.31, 3.58], "longitudinal_sound_speed_km_per_s": 5.57, "transverse_sound_speed_km_per_s": 2.71, "mean_sound_speed_km_per_s": 3.04, "debye_temperature_K": 377, "minimum_lattice_thermal_conductivity_W_per_m_K": 1.1}, "ground_state": {"method": "r²SCAN", "program": "dft", "energy_above_hull_meV_per_atom": 0, "magnetic_order": "none"}, "run_times": {"this_property": ["r²SCAN relaxation in a fixed cell for the elastic constants, 9 runs (36 atoms, 36 k-points): from 14 s (3 steps) to 1.8 min (7 steps) on 16 vCPUs, summing to 9.4 min."]}}